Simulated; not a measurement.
{"formula": "ZrSeS", "space_group": "P3m1", "property": "Bader charges", "method": {"name": "r²SCAN+rVV10, with Bader's analysis of the density", "program": "our DFT code", "known_error": "In our tests on over 100 crystals, our DFT code's and VASP's mean charges of an element differed by 0.01 e in the median, and by about 0.3 e at most, in perchlorates, where our DFT code's match a calculation with all the electrons."}, "notes": ["A Bader charge is not an oxidation state: in a salt it's usually smaller, and in an alloy it also counts how the atoms share the space.", "Our own script averages the atoms' charges, and gives any maximum of the density on a bond between two like atoms of a non-metal or metalloid to those atoms."], "caution": "The crystal's structure or ground state is in some doubt; see the notes after the results.", "values": {"mean_charges_e": {"Zr": 2.11, "Se": -0.99, "S": -1.12}, "mean_basin_volumes_Å3": {"Zr": 12.8, "Se": 31.3, "S": 28.6}}, "structure": {"cell": {"a": 3.731, "c": 6.029}, "sites": [["Zr", "1a", 0, 0, 0], ["Se", "1b", "1/3", "2/3", 0.2686], ["S", "1c", "2/3", "1/3", 0.7697]], "relaxed_in": "r²SCAN+rVV10", "starting_structure": "a calculated one from the Materials Project"}, "ground_state": {"method": "r²SCAN+rVV10", "program": "our DFT code", "energy_above_hull_meV_per_atom": 0, "magnetic_order": "none"}, "notes_on_the_results": {"notes": ["The remaining notes are on the crystal's structure and ground state.", "At its size, the gap in r²SCAN+rVV10 is typically 20 to 40% too narrow, by our tests, and can be under half the real one."]}, "run_times": {"this_property": ["Our DFT code, r²SCAN+rVV10 single point with Bader charges (3 atoms, 600 k-points): 10 s on 4 vCPUs (AMD EPYC)."]}}